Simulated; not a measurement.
{"formula": "NaNbSe2", "space_group": "P6_3/mmc", "property": "large polarons", "method": {"name": "r²SCAN, by Fröhlich's model and Feynman's solution of it, from the band masses, the Born charges and the vibrations at Γ", "program": "dft", "known_error": "In our tests on six simple semiconductors and halides, the electrons' coupling lay within 20% of the value that follows from measurements in five (listed by Devreese, arXiv:cond-mat/0004497) and was half of it in CuCl (whose measured phonon we took from memory), and holes, edges of d or f bands and compounds of Pb, Bi or Po weren't tested."}, "notes": ["Spin–orbit coupling is left out. Where an edge is made of the levels of Se, other than s levels, it can change that carrier's mass severalfold, and the other values change with the mass.", "Masses are in electron masses, at the polar phonons' energy from each band edge, and α is the Fröhlich coupling. The model leaves out short-range forces, which can trap a carrier whatever its α.", "Here k is in the reciprocal vectors of the cell that is given."], "caution": "Some of these results are doubtful; see the notes after them.", "structure": {"cell": {"a": 3.565, "c": 14.838}, "sites": [["Na", "2a", 0, 0, 0], ["Nb", "2b", 0, 0, 0.25], ["Se", "4f", "1/3", "2/3", 0.1395]], "relaxed_in": "r²SCAN", "starting_structure": "a calculated one from the Materials Project"}, "values": {"electron_frohlich_coupling": 0.226, "electron_polaron_binding_meV": 5.5, "electron_polaron_mass_m_e": 0.61, "hole_frohlich_coupling": 0.253, "hole_polaron_binding_meV": 6.2, "hole_polaron_mass_m_e": 0.75, "mean_longitudinal_polar_phonon_meV": 25}, "ground_state": {"method": "r²SCAN", "program": "dft", "energy_above_hull_meV_per_atom": 0, "magnetic_order": "none"}, "notes_on_the_results": {"notes": ["ε∞ is 11.71 and ε₀ is 13.3, and 1/ε∞ − 1/ε₀, as a mean over directions, is 0.0131. The longitudinal polar modes that screen most lie between 18 and 30 meV.", "Electrons, at a point near k = (0.16, 0.15, 0): the conductivity mass is 0.58, and α uses ⟨√m⟩² = 0.60. Summed over the polar modes, α is 0.23, and with a mean phonon of 24 meV the length √(ħ/2mω) is 16.2 Å. The polaron is bound by 5.5 meV, and its mass is 0.61. With the band's anisotropy, the coupling is taken to add to the polaron's mass as α = 0.26 would in a round band.", "Holes, at Γ: the conductivity mass is 0.72, and α uses ⟨√m⟩² = 0.73. Summed over the polar modes, α is 0.25, and with a mean phonon of 25 meV the length √(ħ/2mω) is 14.6 Å. The polaron is bound by 6.2 meV, and its mass is 0.75. With the band's anisotropy, the coupling is taken to add to the polaron's mass as α = 0.28 would in a round band.", "With so narrow a calculated gap, ε∞ and a light band's mass can be far off, and the polarons' values with them.", "The remaining notes are on the crystal's structure and ground state.", "At its size, the gap in r²SCAN is typically 20 to 40% too narrow, by our tests, and can be under half the real one."]}, "run_times": {"this_property": ["r²SCAN DFPT Γ-point phonons, permittivity and Born charges with their ground state (8 atoms, 243 k-points, further k-points of its own for the field's response): 40 s on 16 vCPUs (AMD EPYC).", "r²SCAN single point with band energies (8 atoms, 243 k-points, bands at 197 k-points): 10 s on 16 vCPUs (AMD EPYC).", "r²SCAN single point with band energies, 2 runs (8 atoms, 243 k-points): 6 s (bands at 1 k-point) and 10 s (bands at 42 k-points) on 4 vCPUs (AMD EPYC).", "Together these used 14 vCPU-minutes."]}}